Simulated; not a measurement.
{"formula": "Bi2AlTe2BrCl4", "space_group": "C2/c", "property": "refractive index and optical absorption", "method": {"name": "r²SCAN+rVV10 by independent particles, moved to HSE06's gap, without excitons, local fields, phonons or spin–orbit coupling", "program": "dft", "known_error": "In our test on PbTe, whose gap spin–orbit coupling nearly closes, this method falsely made it a solar cell of 28% efficiency."}, "notes": ["Local fields would lower the index and the absorption most for light polarised perpendicular to its layers. In our tests on four layered semiconductors, that index less the one within the layers was 0.2 to 0.6 too high, so a large birefringence may be half the real one, and a small one many times too small or of the wrong sign. If p, d or f levels of Bi and Te form a band edge, spin–orbit coupling mixes them, which can brighten a weak or forbidden transition, though not one that parity forbids, and can shrink the spread between polarisations.", "The onsets share the error of HSE06's gap. In our tests on 56 compounds of Tl, Pb or Bi, HSE06 without spin–orbit coupling missed the measured gap by 0.5 eV on average, and was usually too wide.", "The remaining notes are on the crystal's structure and ground state.", "The ground state's band edges weren't searched for again with spin–orbit coupling, so its gap with that may be too wide. The ground state's two gaps alone don't show whether spin–orbit coupling has inverted the bands.", "Without spin–orbit coupling, the gap in r²SCAN+rVV10 of a compound of Pb, Bi or Po can be far wider than the real one, as it is in PbTe and Bi₂Te₃.", "With spin–orbit coupling a gap in r²SCAN+rVV10 is usually too narrow, unless the bands are inverted, so it needn't be nearer the real one than the gap without."], "caution": "Some of these results are doubtful; see the notes after them.", "values": {"refractive_index_at_long_wavelengths": 2.65, "electronic_permittivity": 7.0, "refractive_index_at_589_nm": 3.08, "refractive_index_at_589_nm_by_polarisation": {"nearly perpendicular to the bc plane": 2.69, "at 5° from c": 3.11, "along b": 3.41}, "birefringence_at_long_wavelengths": 0.345, "birefringence_at_589_nm": 0.718, "abbe_number": null, "onset_of_direct_absorption_at_1_per_μm_eV": 2.03, "onset_above_band_gap_eV": 0.48, "onset_of_direct_absorption_at_10_per_μm_eV": 2.69, "direct_absorption_at_589_nm_per_μm": 2.2, "efficiency_of_an_ideal_solar_cell_0.5_μm_thick_by_direct_absorption_percent": 15.3}, "structure": {"cell": {"a": 21.138, "b": 8.539, "c": 13.392, "beta": 99.06}, "sites": [["Bi", "8f", 0.0614, 0.1273, 0.1128], ["Bi", "8f", 0.067, 0.378, 0.6124], ["Al", "8f", 0.2339, 0.3757, 0.1754], ["Te", "8f", 0.0736, 0.3729, 0.9585], ["Te", "8f", 0.0798, 0.1234, 0.4641], ["Br", "4e", 0, 0.3749, 0.25], ["Br", "4e", 0, 0.8754, 0.25], ["Cl", "8f", 0.1658, 0.13, 0.766], ["Cl", "8f", 0.1691, 0.3846, 0.2831], ["Cl", "8f", 0.2097, 0.1614, 0.0923], ["Cl", "8f", 0.2159, 0.4177, 0.5829]], "relaxed_in": "r²SCAN+rVV10", "starting_structure": "a measured one from the Crystallography Open Database"}, "ground_state": {"method": "r²SCAN+rVV10", "program": "dft", "energy_above_hull_meV_per_atom": 2, "magnetic_order": "none"}, "notes_on_the_results": {"notes": ["Spin–orbit coupling takes much of HSE06's gap, so this spectrum, which lacks it, may be far from the real one.", "Every transition is moved up by 0.33 eV, which makes the least direct gap 1.55 eV, as in HSE06. That is also its band gap.", "The transition across r²SCAN+rVV10's least direct gap, at Γ, is forbidden or nearly so: its Kane energy 2|p|²/m is under 0.01 eV. The first transition at that point whose mean Kane energy is 1 eV or more lies 0.49 eV higher.", "Direct absorption that is under 1 per μm, but can still matter in a thick piece, begins at the least direct gap of 1.55 eV.", "Some polarisation reaches 1 per μm at 2.01 eV, and at 2.74 eV all of them do, a spread of 0.73 eV. The first polarisation lies along c and the last nearly perpendicular to the bc plane, 81° apart.", "Up to 9 eV, the mean ε₂, smoothed by 0.1 eV, has a peak of 13 at 4.2 eV.", "Light of 589 nm lies above the direct gap, so the index there is the real part of a complex one, which we haven't tested and which can change fast with the wavelength. The mean index rises by 0.4627 from 656 to 486 nm, for an Abbe number of 4.5, which doesn't count, since the crystal absorbs at or near those wavelengths.", "Sunlight (AM1.5G) offers 27.2 mA/cm² above the band gap of 1.55 eV, of which a film 500 nm thick on a mirror, with no reflection at its front, absorbs 13.4. With only the radiative loss of a perfect absorber with that gap, a film's efficiency would be 15.3%.", "Spin–orbit coupling, which is left out, narrows the least direct gap by 0.89 eV, and may move the onsets by as much. The absorption at 589 nm could then be much stronger. A solar cell's efficiency could be far from this one."]}, "run_times": {"this_property": ["HSE06 single point with band energies (40 atoms, 6 k-points, bands at 2 k-points): 43 s on 32 vCPUs (AMD EPYC).", "r²SCAN+rVV10 single point with independent-particle optics (40 atoms, 24 k-points, 12-point k-mesh for the optics, 408 bands, k·p interpolation between the k-points): 1.9 min on 16 vCPUs (AMD EPYC).", "r²SCAN+rVV10 single point with independent-particle optics (40 atoms, 24 k-points, 1 k-point for the optics, 63 empty bands): 64 s on 16 vCPUs (AMD EPYC).", "Together these used 71 vCPU-minutes."]}}